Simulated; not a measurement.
{"formula": "InF3", "space_group": "Im-3", "property": "electric field gradients and quadrupole couplings", "method": {"name": "r²SCAN", "program": "dft", "known_error": "In our tests on 74 crystals, 83 quadrupole couplings of various elements lay typically 10% from the measured ones, and within 25% four times in five, though small ones can be far off."}, "notes": ["The gradients are for atoms at rest. Vzz is the tensor's principal value of largest size. A coupling is the size of eQVzz/h, for the isotope's tabulated quadrupole moment Q (Stone, IAEA, INDC(NDS)-0833, 2021).", "Spin–orbit coupling is left out, which can move the gradients at and beside In. In our tests it moved some heavy elements' by next to nothing, and Bi's in Bi₂Se₃ by over half.", "The remaining notes are on the crystal's structure and ground state.", "The gap of a halide in r²SCAN is typically 25 to 35% too narrow, by our tests."], "structure": {"cell": {"a": 8.01}, "sites": [["In", "8c", 0.25, 0.25, 0.25], ["F", "24g", 0, 0.1986, 0.2932]], "relaxed_in": "r²SCAN", "starting_structure": "a calculated one from the Open Quantum Materials Database"}, "values": {"sites": {"In": {"Vzz_1e21_V_per_m2": -0.137, "asymmetry": 0.0, "Vzz_axis": "along ⟨111⟩", "isotope": "115In", "quadrupole_coupling_size_MHz": 2.56, "highest_NQR_line_MHz": 0.426}, "F": {"Vzz_1e21_V_per_m2": 12.8, "asymmetry": 0.14}}}, "ground_state": {"method": "r²SCAN", "program": "dft", "energy_above_hull_meV_per_atom": 7, "magnetic_order": "none"}, "notes_on_the_results": {"notes": ["Among the atoms of In, Vzz lies along 4 different directions.", "By Löwdin's projections, In's p orbital along the axis of Vzz holds 0.30 electrons, and the two across it 0.30 each on average. These counts move charge from anions to cations, so they compare only between sites with like neighbours, and to about 0.03 electron. In our tests an imbalance of under 0.2 electron followed the gradient poorly.", "The remaining notes are on the crystal's structure and ground state.", "The crystal lies 7 meV per atom above another structure of this formula, a measured one (COD 1535574) in space group R-3c."]}, "run_times": {"this_property": ["r²SCAN single point with electric field gradients (16 atoms, 6×6×6 k-mesh): 7 s on 4 vCPUs (AMD EPYC).", "r²SCAN single point (16 atoms, 6×6×6 k-mesh): 10 s on 4 vCPUs (AMD EPYC).", "Together these used 68 vCPU-seconds."]}}